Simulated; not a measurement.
{"formula": "ScVTe2O8", "space_group": "P2_1/c", "property": "point defect", "of": {"defect": "Te on V's site"}, "method": {"name": "HSE06 supercell at one k-point, with the atoms held where r²SCAN+rVV10 left them after a search in PBEsol, and corrected for its size", "program": "VASP 6.6.1, with our DFT code for the band gap and the permittivities, and pydefect 0.10.1 for the correction"}, "notes": ["Charges from +1 to −3 were calculated, in a supercell of 96 atoms whose images lie 9.3 Å apart. There, at one mean-value k-point, away from Γ, VASP relaxed 21 defect structures with PBEsol, and then, with r²SCAN+rVV10, the best at each charge that the defect held. A relaxation stops, often at its first step in the second functional, once it is predicted to gain under 4 meV more in the first or 8 meV in the second, and that gain is counted. One that runs out of steps may have up to 50 meV left. The size correction (after Kumagai and Oba) uses a static permittivity of 14 to 26 by axis.", "VASP then ran HSE06 on four of the defect's structures and on the perfect cell, with the atoms held. Those are the states that were stable in r²SCAN or might become so, and the hybrid hasn't tested any other charge. The valence-band top is the perfect cell's highest level, moved by r²SCAN's step from its k-point to the true top, and the gap of 4.0 eV is HSE06's by our DFT code. These values leave out spin–orbit coupling, which hardly changes the ground state's gap.", "Only the nearest neighbours are listed, so longer bonds may be left out.", "In such a compound of V, HSE06's gap may be too wide as well as too narrow, and the levels' depths err with it.", "The remaining notes are on the crystal's structure and ground state.", "In our tests on thirteen oxides of pentavalent V, the gap in r²SCAN was from 13% narrower than the measured one to 30% wider, and more often wider."], "caution": "Some of these results are doubtful; see the notes after them.", "values": {"host_band_gap_eV": 4.0, "stable_charges": [1, -1, -2], "transition_levels": [{"charges": "+1/-1", "above_valence_band_eV": 2.24, "below_conduction_band_eV": 1.75}, {"charges": "-1/-2", "above_valence_band_eV": 2.5, "below_conduction_band_eV": 1.49}]}, "structure": {"cell": {"a": 7.786, "b": 5.072, "c": 17.851, "beta": 112.03}, "sites": [["Sc", "4e", 0.0205, 0.2278, 0.1745], ["V", "4e", 0.2891, 0.2091, 0.4273], ["Te", "4e", 0.2059, 0.6551, 0.0663], ["Te", "4e", 0.3505, 0.7389, 0.2798], ["O", "4e", 0.0309, 0.0986, 0.5708], ["O", "4e", 0.1043, 0.0877, 0.904], ["O", "4e", 0.1152, 0.5641, 0.2521], ["O", "4e", 0.2426, 0.5656, 0.8614], ["O", "4e", 0.2621, 0.0359, 0.2156], ["O", "4e", 0.3424, 0.0926, 0.5295], ["O", "4e", 0.3633, 0.5705, 0.1763], ["O", "4e", 0.46, 0.1262, 0.919]], "relaxed_in": "r²SCAN+rVV10", "starting_structure": "a calculated one from the Materials Project"}, "ground_state": {"method": "r²SCAN+rVV10", "program": "our DFT code", "energy_above_hull_meV_per_atom": 0, "magnetic_order": "none"}, "notes_on_the_results": {"notes": ["As the Fermi level rises through the gap, the defect's charge goes from +1 to −1, then −2. (+1/−1) lies 2.24 eV above the valence-band top and 1.75 eV below the conduction-band bottom. It takes more than one electron at once (negative U), and there the charge 0 lies 0.15 eV higher. (−1/−2) lies 2.50 eV above the valence-band top and 1.49 eV below the conduction-band bottom.", "Counting from the valence-band top, the study from r²SCAN+rVV10's energies, in the same gap, has (+1/−1) at 2.04 eV; (−1/−2) at 2.87 eV.", "At a charge of +1, it has 4 O at 1.80 to 1.85 Å, where V had 4 O at 1.62 to 1.81 Å. At a charge of −1, it has 4 O at 1.86 to 2.19 Å, where V had 4 O at 1.62 to 1.81 Å, and lies 0.4 Å off the site, and one O atom has moved 1.9 Å off its site. At a charge of −2, with one unpaired electron and 87% of the atoms' spin on one V, it has 4 O at 1.85 to 2.21 Å, where V had 4 O at 1.62 to 1.81 Å, and lies 0.5 Å off the site, and one O atom has moved 2.0 Å off its site.", "At a charge of −1, HSE06 leaves a force of 1.5 eV/Å, net of any in the perfect cell, on an atom, so that state might gain up to some tenths of an eV by relaxing."], "on_the_method": {"known_error": "This sort of defect wasn't checked systematically, but donors' levels deeper than 0.1 eV were 0.3 eV from measured ones on average, and anion vacancies' 0.5 eV."}}, "run_times": {"this_property": ["Our DFT code, r²SCAN single point, 2 runs (48 atoms): 14 s (18 k-points) and 27 s (70 k-points) on 16 vCPUs (AMD EPYC).", "Our DFT code, r²SCAN single point with band energies, 3 runs (48 atoms, 18 k-points): from 30 s (bands at 42 k-points) to 32 s (bands at 33 k-points) on 16 vCPUs (AMD EPYC), summing to 92 s.", "Our DFT code, HSE06 single point with band energies (48 atoms, 8 k-points, bands at 4 k-points): 4.1 min on 16 vCPUs (AMD EPYC).", "Our DFT code, r²SCAN single point with band energies (48 atoms, 32 k-points, bands at 4 k-points): 28 s on 16 vCPUs (Intel Xeon).", "Our DFT code, r²SCAN DFPT Γ-point phonons, permittivity and Born charges with their ground state (48 atoms, 18 k-points, further k-points of its own for the field's response): 5.2 min on 16 vCPUs (Intel Xeon).", "pydefect, finite-size charge corrections, 24 runs: 2 to 4 s each on 4 vCPUs (AMD EPYC), summing to 68 s.", "Its runs, timed or not, include those on the perfect crystal, and the semilocal search for the defect's structures."]}}